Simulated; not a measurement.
{"material": "amorphous Hf₆₇Zr₂₅Zn₈ oxide", "nominal_atomic_percent": {"Hf": 22.95, "O": 65.75, "Zn": 2.74, "Zr": 8.56}, "how_its_cells_were_made": "The learned potential PET-MAD-S 1.6 cooled 6 melts of about 100 atoms (starting temperature 4100 to 4500 K) at 90 to 99 K/ps, with its pressure corrected to DFT's, to 45% of their starting temperature, and then to 300 K in a few ps. VASP, in r²SCAN+rVV10 without spin, then relaxed each glass's atoms and volume at 0 K. Springs kept the hot anions from pairing. So fast a quench leaves more disorder than a real glass has, and the composition may really crystallise or unmix.", "cells": 6, "density": {"method": "The volume that VASP's r²SCAN+rVV10 gave after the learned potential's quench.", "known_error": "It was 4% from the measured density (root mean square) in 45 oxide glasses and dense films.", "g_per_cm3": 8.15}, "thermal_conductivity": {"method": "Calculated by the harmonic theory of Allen and Feldman, in r²SCAN+rVV10 without spin, by our plane-wave PAW DFT code. That relaxed each cell's atoms again at its volume, to 0.003 eV/Å, and found its force constants by perturbation theory, at 500 eV and Γ. They were interpolated to 4×4×4 wavevectors, with the long-ranged forces of the Born charges. A mode's diffusivity sums its couplings to the others by the heat flux, and we gave that sum's delta function a Gaussian's standard deviation of 1.1 meV, which is four spacings of the lower half of the modes. The modes have Bose–Einstein statistics, and the structure is frozen at every temperature. Anharmonicity, the long free paths of sound waves, any electrons' heat and a film's interfaces are left out.", "known_error": "It usually reads low, and it failed its check on films. For about 55 bulk oxide glasses at room temperature, it gave a median 0.8 of the measured value, and 0.65 to 1.1 for eight in ten. About a quarter of those were measured as diffusivities, which we multiplied by our own heat capacities. For 19 oxide and nitride films the median was 0.8 too, but that range was 0.5 to 1.6, and it predicted the changes between one laboratory's films no better than assuming none. In–Zn and In–Ga–Zn oxides read 0.45 to 0.75, and no oxide of Hf or Zr could be checked. Other temperatures are nearly unchecked, and the cold values can be much lower still, as Si₃N₄'s was at 100 K.", "numerical_tests": "In tests on three to fourteen oxide cells each, other k-points, a higher cutoff or HSE06 moved the value at 300 K by under 2%. Twice the atoms moved Al₂O₃'s by 2%, and SiO₂'s by −1 ± 8%. VASP's force constants, with our own sum, agreed within 3% in two cells.", "cautions": ["Some of these results are doubtful; see the notes after them."], "at_300_k_w_per_m_k": 0.865, "its_standard_error_over_the_cells": 0.01, "by_cell_at_300_k_w_per_m_k": {"1": 0.834, "2": 0.867, "3": 0.833, "4": 0.899, "5": 0.874, "6": 0.882}, "thermal_diffusivity_at_300_k_mm2_per_s": 0.341, "by_temperature_w_per_m_k": {"100 K": 0.427, "150 K": 0.591, "200 K": 0.714, "250 K": 0.802, "300 K": 0.865, "400 K": 0.943, "500 K": 0.986, "600 K": 1.01}, "notes_on_the_results": {"cautions": ["In cells 3 and 6, some interpolated modes away from Γ are imaginary, and are left out."]}}, "minimum_thermal_conductivity": {"method": "Cahill and Pohl's formula, for comparison, with the speeds of sound from Voigt's averages of VASP's r²SCAN+rVV10 elastic constants. For those a learned potential proposed how the ions follow a strain.", "known_error": "For about 75 oxides and nitrides, the value at 300 K was a median 1.0 times the measured one, and 0.7 to 1.6 for eight in ten. Such cells' Young's moduli average about a fifth under the measured ones, so the speeds are probably a tenth low.", "longitudinal_and_transverse_speeds_km_per_s": [4.83, 2.52], "at_300_k_w_per_m_k": 0.92, "at_high_temperature_w_per_m_k": 1.0}, "thermodynamics": {"method": "Our harmonic sums over the same r²SCAN+rVV10 modes of our DFT code, at constant volume.", "known_error": "They weren't checked against measurements. They leave out anharmonicity, expansion, the glass transition and the configurational entropy.", "heat_capacity_j_per_g_k": {"100 K": 0.131, "150 K": 0.196, "200 K": 0.246, "250 K": 0.284, "300 K": 0.311, "400 K": 0.346, "500 K": 0.366, "600 K": 0.377}, "vibrational_entropy_at_300_k_j_per_k_and_mole_of_atoms": 20.4, "zero_point_energy_mev_per_atom": 66.7}, "vibrations": {"method": "Our sums over the same harmonic r²SCAN+rVV10 modes and Allen–Feldman diffusivities of our DFT code, with the cells pooled. A participation ratio is 1 where all atoms share a mode's energy equally.", "known_error": "They weren't checked against measurements. In four cells of various glasses, VASP's wavenumbers agreed within about 5 cm⁻¹ (root mean square). So small a cell describes the lowest band poorly, and overstates a localised mode's participation ratio.", "columns": ["per cent of the modes", "their mean diffusivity in mm²/s", "per cent of the conductivity at 300 K", "their mean participation ratio at Γ", "per cent of the infrared intensity at Γ, by the Born charges of every cell"], "by_wavenumber_per_cm": {"0 to 50": [1.9, 0.857, 6.1, 0.16, 0.2], "50 to 100": [7.9, 0.476, 14.3, 0.25, 0.7], "100 to 150": [10.3, 0.383, 14.7, 0.27, 1.5], "150 to 200": [8.8, 0.365, 11.6, 0.33, 3.2], "200 to 250": [8.7, 0.291, 8.9, 0.37, 6.7], "250 to 300": [7.7, 0.275, 7.1, 0.37, 11.4], "300 to 350": [6.9, 0.303, 6.5, 0.36, 15.0], "350 to 400": [6.8, 0.307, 6.2, 0.34, 14.2], "400 to 450": [6.9, 0.312, 5.9, 0.34, 12.4], "450 to 500": [7.2, 0.298, 5.5, 0.33, 10.6], "500 to 550": [6.2, 0.29, 4.2, 0.3, 8.0], "550 to 600": [5.7, 0.287, 3.5, 0.28, 6.7], "600 to 650": [4.0, 0.26, 2.0, 0.26, 3.6], "650 to 700": [3.3, 0.273, 1.6, 0.27, 1.8], "700 to 750": [3.6, 0.236, 1.3, 0.24, 1.4], "750 to 800": [2.6, 0.173, 0.6, 0.15, 1.2], "800 to 850": [1.4, 0.07, 0.1, 0.06, 1.0], "850 to 900": [0.3, 0.058, 0.0, 0.03, 0.3]}}, "dielectric_response": {"method": "Perturbation theory in r²SCAN+rVV10 by our DFT code, on a shifted 2×2×2 mesh, with the ions' part from the harmonic modes at Γ. One soft mode can dominate that part in a cell, so these are medians over every cell.", "known_error": "These weren't themselves checked against measurements. In 356 oxide cells both constants were a median 2% above those of a method in VASP, whose static constant erred by about 25% against measured oxides. That one was 1.6 to 1.8 times too high for five of nine films with much La or Zr, and only 0.4 to 0.6 of the four highest measured constants, those of Nb₂O₅, SrTa₂O₆, LaLuO₃ and a bismuth borate.", "electronic_dielectric_constant": 4.42, "static_dielectric_constant": 21.8, "mean_born_charges_e": {"Hf": 4.97, "O": -2.51, "Zn": 2.27, "Zr": 5.19}}, "run_times": ["r²SCAN+rVV10 relaxation, perturbation theory with a field and Allen–Feldman sums in our DFT code, 6 runs (99 to 102 atoms): 775 to 852 s each on 16 vCPUs (AMD EPYC)."]}